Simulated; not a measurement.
{"series": "Core levels after adsorption of ZrCp(NMe2)3 on α-Al₂O₃(0001)", "what_changes": "how the surface is ended", "about": "These values are gathered from the members' own records, and the series may have further members that aren't given here. A pair of members is compared in the methods that have both. The methods disagree on it if two put it in opposite orders, each by more than any stated margin, and it's otherwise too close to tell if one is within that margin. Signs are counted likewise. A percentage is null where the mean size is within the margin. Agreement between methods doesn't show that they're right.", "quantities": [{"quantity": "Zr 3d5/2 binding energy from the clean face's vacuum level, in eV", "methods_and_checks": ["Plane-wave PAW DFT in VASP 6.6.1, as the difference of total energies with and without a core hole, corrected on a surface for the hole's periodic images. Each functional takes the same structure, which r²SCAN+rVV10 in our DFT code relaxed, mostly from a learned potential's proposal. Each element's binding energies are tied to one measured line, so the functionals' agreement on their size shows little, and it's their changes between members that test them. The runs have a frozen core, and on our test molecules r²SCAN's 2p shifts of Al, Si, P and S were on average 6 to 7% larger than all-electron PySCF's, by up to 0.6 eV, and some metals' were off by as large a share or more. A small shift whose initial- and final-state parts nearly cancel can be off by a larger one. A member with unlike atoms of an element gives the sort that its note names. Unless the quantity names an element, that atom can be of another element from one member to the next, as the one that binds comes first. Outside metals each face has its own zero, its vacuum level, so a change of binding energy between faces includes that of their potentials, and spectra wouldn't show it as it stands. Members can differ in their site and coverage, and their own records have the known errors."], "members": [{"member": "bare α-Al₂O₃(0001)", "note": "3d5/2 of Zr in ZrCp(NMe2)3, bonded to 3 N and C, and to 3 O of the surface; its own record has a doubt; its sort is unchecked against measurements", "r²SCAN": 186.78, "HSE06": 186.84, "PBEsol": 186.43}, {"member": "hydroxylated α-Al₂O₃(0001), with 15.3 bridging OH per nm²", "note": "3d5/2 of Zr in ZrCp(NMe2)3 (which has no bond to the surface), bonded to 3 N and 5 C; its sort is unchecked against measurements", "r²SCAN": 184.6, "HSE06": 184.53, "PBEsol": 184.32}], "agreement": {"margin": 0.1, "all methods": {"on_each_member's_sign": {"agree": 2, "disagree": 0}, "on_each_pair's_order": {"agree": 1, "disagree": 0}}, "HSE06 against r²SCAN": {"on_each_member's_sign": {"agree": 2, "disagree": 0}, "on_each_pair's_order": {"agree": 1, "disagree": 0}, "mean_difference": -0.005, "mean_absolute_difference_as_percent_of_the_mean_size": 0.0, "mean_absolute_difference_in_changes_between_members_as_percent_of_their_mean_size": 6.0}, "PBEsol against r²SCAN": {"on_each_member's_sign": {"agree": 2, "disagree": 0}, "on_each_pair's_order": {"agree": 1, "disagree": 0}, "mean_difference": -0.315, "mean_absolute_difference_as_percent_of_the_mean_size": 0.2, "mean_absolute_difference_in_changes_between_members_as_percent_of_their_mean_size": 3.2}}}, {"quantity": "shift from free ZrCp(NMe2)3's Zr bonded to 3 N and 5 C, in eV", "methods_and_checks": ["Plane-wave PAW DFT in VASP 6.6.1, as the difference of total energies with and without a core hole, corrected on a surface for the hole's periodic images. Each functional takes the same structure, which r²SCAN+rVV10 in our DFT code relaxed, mostly from a learned potential's proposal. Each element's binding energies are tied to one measured line, so the functionals' agreement on their size shows little, and it's their changes between members that test them. The runs have a frozen core, and on our test molecules r²SCAN's 2p shifts of Al, Si, P and S were on average 6 to 7% larger than all-electron PySCF's, by up to 0.6 eV, and some metals' were off by as large a share or more. A small shift whose initial- and final-state parts nearly cancel can be off by a larger one. A member with unlike atoms of an element gives the sort that its note names. Unless the quantity names an element, that atom can be of another element from one member to the next, as the one that binds comes first. Outside metals each face has its own zero, its vacuum level, so a change of binding energy between faces includes that of their potentials, and spectra wouldn't show it as it stands. Members can differ in their site and coverage, and their own records have the known errors."], "members": [{"member": "bare α-Al₂O₃(0001)", "note": "3d5/2 of Zr in ZrCp(NMe2)3, bonded to 3 N and C, and to 3 O of the surface; counted from free ZrCp(NMe2)3's Zr bonded to 3 N and 5 C; its own record has a doubt; its sort is unchecked against measurements", "r²SCAN": 1.32, "HSE06": 1.44, "PBEsol": 1.24}, {"member": "hydroxylated α-Al₂O₃(0001), with 15.3 bridging OH per nm²", "note": "3d5/2 of Zr in ZrCp(NMe2)3 (which has no bond to the surface), bonded to 3 N and 5 C; counted from free ZrCp(NMe2)3's Zr bonded to 3 N and 5 C; its sort is unchecked against measurements", "r²SCAN": -0.86, "HSE06": -0.87, "PBEsol": -0.87}], "agreement": {"margin": 0.1, "all methods": {"on_each_member's_sign": {"agree": 2, "disagree": 0}, "on_each_pair's_order": {"agree": 1, "disagree": 0}}, "HSE06 against r²SCAN": {"on_each_member's_sign": {"agree": 2, "disagree": 0}, "on_each_pair's_order": {"agree": 1, "disagree": 0}, "mean_difference": 0.055, "mean_absolute_difference_as_percent_of_the_mean_size": 6.0, "mean_absolute_difference_in_changes_between_members_as_percent_of_their_mean_size": 6.0}, "PBEsol against r²SCAN": {"on_each_member's_sign": {"agree": 2, "disagree": 0}, "on_each_pair's_order": {"agree": 1, "disagree": 0}, "mean_difference": -0.045, "mean_absolute_difference_as_percent_of_the_mean_size": 4.1, "mean_absolute_difference_in_changes_between_members_as_percent_of_their_mean_size": 3.2}}}, {"quantity": "N 1s binding energy from the clean face's vacuum level, in eV", "methods_and_checks": ["Plane-wave PAW DFT in VASP 6.6.1, as the difference of total energies with and without a core hole, corrected on a surface for the hole's periodic images. Each functional takes the same structure, which r²SCAN+rVV10 in our DFT code relaxed, mostly from a learned potential's proposal. Each element's binding energies are tied to one measured line, so the functionals' agreement on their size shows little, and it's their changes between members that test them. The runs have a frozen core, and on our test molecules r²SCAN's 2p shifts of Al, Si, P and S were on average 6 to 7% larger than all-electron PySCF's, by up to 0.6 eV, and some metals' were off by as large a share or more. A small shift whose initial- and final-state parts nearly cancel can be off by a larger one. A member with unlike atoms of an element gives the sort that its note names. Unless the quantity names an element, that atom can be of another element from one member to the next, as the one that binds comes first. Outside metals each face has its own zero, its vacuum level, so a change of binding energy between faces includes that of their potentials, and spectra wouldn't show it as it stands. Members can differ in their site and coverage, and their own records have the known errors."], "members": [{"member": "bare α-Al₂O₃(0001)", "note": "1s of N in ZrCp(NMe2)3, bonded to 2 C and Zr, and to Al of the surface; its own record has a doubt; its sort is unchecked against measurements", "r²SCAN": 403.27, "HSE06": 403.35, "PBEsol": 403.45}, {"member": "hydroxylated α-Al₂O₃(0001), with 15.3 bridging OH per nm²", "note": "1s of N in ZrCp(NMe2)3 (which has no bond to the surface), bonded to 2 C and Zr; its sort is unchecked against measurements", "r²SCAN": 401.83, "HSE06": 401.83, "PBEsol": 402.01}], "agreement": {"margin": 0.1, "all methods": {"on_each_member's_sign": {"agree": 2, "disagree": 0}, "on_each_pair's_order": {"agree": 1, "disagree": 0}}, "HSE06 against r²SCAN": {"on_each_member's_sign": {"agree": 2, "disagree": 0}, "on_each_pair's_order": {"agree": 1, "disagree": 0}, "mean_difference": 0.04, "mean_absolute_difference_as_percent_of_the_mean_size": 0.0, "mean_absolute_difference_in_changes_between_members_as_percent_of_their_mean_size": 5.6}, "PBEsol against r²SCAN": {"on_each_member's_sign": {"agree": 2, "disagree": 0}, "on_each_pair's_order": {"agree": 1, "disagree": 0}, "mean_difference": 0.18, "mean_absolute_difference_as_percent_of_the_mean_size": 0.0, "mean_absolute_difference_in_changes_between_members_as_percent_of_their_mean_size": 0.0}}}, {"quantity": "shift from free ZrCp(NMe2)3's N bonded to 2 C and Zr, in eV", "methods_and_checks": ["Plane-wave PAW DFT in VASP 6.6.1, as the difference of total energies with and without a core hole, corrected on a surface for the hole's periodic images. Each functional takes the same structure, which r²SCAN+rVV10 in our DFT code relaxed, mostly from a learned potential's proposal. Each element's binding energies are tied to one measured line, so the functionals' agreement on their size shows little, and it's their changes between members that test them. The runs have a frozen core, and on our test molecules r²SCAN's 2p shifts of Al, Si, P and S were on average 6 to 7% larger than all-electron PySCF's, by up to 0.6 eV, and some metals' were off by as large a share or more. A small shift whose initial- and final-state parts nearly cancel can be off by a larger one. A member with unlike atoms of an element gives the sort that its note names. Unless the quantity names an element, that atom can be of another element from one member to the next, as the one that binds comes first. Outside metals each face has its own zero, its vacuum level, so a change of binding energy between faces includes that of their potentials, and spectra wouldn't show it as it stands. Members can differ in their site and coverage, and their own records have the known errors."], "members": [{"member": "bare α-Al₂O₃(0001)", "note": "1s of N in ZrCp(NMe2)3, bonded to 2 C and Zr, and to Al of the surface; counted from free ZrCp(NMe2)3's N bonded to 2 C and Zr (the mean of 3 such atoms, at 402.79 eV in r²SCAN, which lie from 402.59 to 402.92); its own record has a doubt; its sort is unchecked against measurements", "r²SCAN": 0.48, "HSE06": 0.54, "PBEsol": 0.46}, {"member": "hydroxylated α-Al₂O₃(0001), with 15.3 bridging OH per nm²", "note": "1s of N in ZrCp(NMe2)3 (which has no bond to the surface), bonded to 2 C and Zr; counted from free ZrCp(NMe2)3's N bonded to 2 C and Zr (the mean of 3 such atoms, at 402.79 eV in r²SCAN, which lie from 402.59 to 402.92); its sort is unchecked against measurements", "r²SCAN": -0.96, "HSE06": -0.98, "PBEsol": -0.98}], "agreement": {"margin": 0.1, "all methods": {"on_each_member's_sign": {"agree": 2, "disagree": 0}, "on_each_pair's_order": {"agree": 1, "disagree": 0}}, "HSE06 against r²SCAN": {"on_each_member's_sign": {"agree": 2, "disagree": 0}, "on_each_pair's_order": {"agree": 1, "disagree": 0}, "mean_difference": 0.02, "mean_absolute_difference_as_percent_of_the_mean_size": 5.6, "mean_absolute_difference_in_changes_between_members_as_percent_of_their_mean_size": 5.6}, "PBEsol against r²SCAN": {"on_each_member's_sign": {"agree": 2, "disagree": 0}, "on_each_pair's_order": {"agree": 1, "disagree": 0}, "mean_difference": -0.02, "mean_absolute_difference_as_percent_of_the_mean_size": 2.8, "mean_absolute_difference_in_changes_between_members_as_percent_of_their_mean_size": 0.0}}}, {"quantity": "C 1s binding energy from the clean face's vacuum level, in eV", "methods_and_checks": ["Plane-wave PAW DFT in VASP 6.6.1, as the difference of total energies with and without a core hole, corrected on a surface for the hole's periodic images. Each functional takes the same structure, which r²SCAN+rVV10 in our DFT code relaxed, mostly from a learned potential's proposal. Each element's binding energies are tied to one measured line, so the functionals' agreement on their size shows little, and it's their changes between members that test them. The runs have a frozen core, and on our test molecules r²SCAN's 2p shifts of Al, Si, P and S were on average 6 to 7% larger than all-electron PySCF's, by up to 0.6 eV, and some metals' were off by as large a share or more. A small shift whose initial- and final-state parts nearly cancel can be off by a larger one. A member with unlike atoms of an element gives the sort that its note names. Unless the quantity names an element, that atom can be of another element from one member to the next, as the one that binds comes first. Outside metals each face has its own zero, its vacuum level, so a change of binding energy between faces includes that of their potentials, and spectra wouldn't show it as it stands. Members can differ in their site and coverage, and their own records have the known errors."], "members": [{"member": "bare α-Al₂O₃(0001)", "note": "1s of C in ZrCp(NMe2)3, bonded to H and 2 C, and to Al of the surface; its own record has a doubt; its sort is unchecked against measurements", "r²SCAN": 289.33, "HSE06": 289.4, "PBEsol": 289.43}, {"member": "hydroxylated α-Al₂O₃(0001), with 15.3 bridging OH per nm²", "note": "1s of C in ZrCp(NMe2)3 (which has no bond to the surface), bonded to 3 H and N; its sort is unchecked against measurements", "r²SCAN": 289.59, "HSE06": 289.58, "PBEsol": 289.55}]}, {"quantity": "shift from free ZrCp(NMe2)3's C bonded to H, 2 C and Zr, in eV", "methods_and_checks": ["Plane-wave PAW DFT in VASP 6.6.1, as the difference of total energies with and without a core hole, corrected on a surface for the hole's periodic images. Each functional takes the same structure, which r²SCAN+rVV10 in our DFT code relaxed, mostly from a learned potential's proposal. Each element's binding energies are tied to one measured line, so the functionals' agreement on their size shows little, and it's their changes between members that test them. The runs have a frozen core, and on our test molecules r²SCAN's 2p shifts of Al, Si, P and S were on average 6 to 7% larger than all-electron PySCF's, by up to 0.6 eV, and some metals' were off by as large a share or more. A small shift whose initial- and final-state parts nearly cancel can be off by a larger one. A member with unlike atoms of an element gives the sort that its note names. Unless the quantity names an element, that atom can be of another element from one member to the next, as the one that binds comes first. Outside metals each face has its own zero, its vacuum level, so a change of binding energy between faces includes that of their potentials, and spectra wouldn't show it as it stands. Members can differ in their site and coverage, and their own records have the known errors."], "members": [{"member": "bare α-Al₂O₃(0001)", "note": "1s of C in ZrCp(NMe2)3, bonded to H and 2 C, and to Al of the surface; counted from free ZrCp(NMe2)3's C bonded to H, 2 C and Zr; its own record has a doubt; its sort is unchecked against measurements", "r²SCAN": -0.49, "HSE06": -0.53, "PBEsol": -0.45}, {"member": "hydroxylated α-Al₂O₃(0001), with 15.3 bridging OH per nm²", "note": "1s of C in ZrCp(NMe2)3 (which has no bond to the surface), bonded to H, 2 C and Zr; counted from free ZrCp(NMe2)3's C bonded to H, 2 C and Zr; its sort is unchecked against measurements", "r²SCAN": -0.97, "HSE06": -0.98, "PBEsol": -0.99}], "agreement": {"margin": 0.1, "all methods": {"on_each_member's_sign": {"agree": 2, "disagree": 0}, "on_each_pair's_order": {"agree": 1, "disagree": 0}}, "HSE06 against r²SCAN": {"on_each_member's_sign": {"agree": 2, "disagree": 0}, "on_each_pair's_order": {"agree": 1, "disagree": 0}, "mean_difference": -0.025, "mean_absolute_difference_as_percent_of_the_mean_size": 3.4, "mean_absolute_difference_in_changes_between_members_as_percent_of_their_mean_size": 6.3}, "PBEsol against r²SCAN": {"on_each_member's_sign": {"agree": 2, "disagree": 0}, "on_each_pair's_order": {"agree": 1, "disagree": 0}, "mean_difference": 0.01, "mean_absolute_difference_as_percent_of_the_mean_size": 4.1, "mean_absolute_difference_in_changes_between_members_as_percent_of_their_mean_size": 12.5}}}, {"quantity": "shift from free ZrCp(NMe2)3's C bonded to 3 H and N, in eV", "methods_and_checks": ["Plane-wave PAW DFT in VASP 6.6.1, as the difference of total energies with and without a core hole, corrected on a surface for the hole's periodic images. Each functional takes the same structure, which r²SCAN+rVV10 in our DFT code relaxed, mostly from a learned potential's proposal. Each element's binding energies are tied to one measured line, so the functionals' agreement on their size shows little, and it's their changes between members that test them. The runs have a frozen core, and on our test molecules r²SCAN's 2p shifts of Al, Si, P and S were on average 6 to 7% larger than all-electron PySCF's, by up to 0.6 eV, and some metals' were off by as large a share or more. A small shift whose initial- and final-state parts nearly cancel can be off by a larger one. A member with unlike atoms of an element gives the sort that its note names. Unless the quantity names an element, that atom can be of another element from one member to the next, as the one that binds comes first. Outside metals each face has its own zero, its vacuum level, so a change of binding energy between faces includes that of their potentials, and spectra wouldn't show it as it stands. Members can differ in their site and coverage, and their own records have the known errors."], "members": [{"member": "bare α-Al₂O₃(0001)", "note": "1s of C in ZrCp(NMe2)3, bonded to 3 H and N; the mean of 5 at -0.37 and 1 at 0.20 in r²SCAN; counted from free ZrCp(NMe2)3's C bonded to 3 H and N; its own record has a doubt; its sort is unchecked against measurements", "r²SCAN": -0.28, "HSE06": -0.26, "PBEsol": -0.28}, {"member": "hydroxylated α-Al₂O₃(0001), with 15.3 bridging OH per nm²", "note": "1s of C in ZrCp(NMe2)3 (which has no bond to the surface), bonded to 3 H and N; counted from free ZrCp(NMe2)3's C bonded to 3 H and N; its sort is unchecked against measurements", "r²SCAN": -1.22, "HSE06": -1.23, "PBEsol": -1.25}], "agreement": {"margin": 0.1, "all methods": {"on_each_member's_sign": {"agree": 2, "disagree": 0}, "on_each_pair's_order": {"agree": 1, "disagree": 0}}, "HSE06 against r²SCAN": {"on_each_member's_sign": {"agree": 2, "disagree": 0}, "on_each_pair's_order": {"agree": 1, "disagree": 0}, "mean_difference": 0.005, "mean_absolute_difference_as_percent_of_the_mean_size": 2.0, "mean_absolute_difference_in_changes_between_members_as_percent_of_their_mean_size": 3.2}, "PBEsol against r²SCAN": {"on_each_member's_sign": {"agree": 2, "disagree": 0}, "on_each_pair's_order": {"agree": 1, "disagree": 0}, "mean_difference": -0.015, "mean_absolute_difference_as_percent_of_the_mean_size": 2.0, "mean_absolute_difference_in_changes_between_members_as_percent_of_their_mean_size": 3.2}}}]}